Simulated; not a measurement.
{"formula": "Na2Nb3F9", "space_group": "C2/m", "property": "Bader charges", "method": {"name": "r²SCAN, with Bader's analysis of the density", "program": "our DFT code", "known_error": "In our tests on over 100 crystals, our DFT code's and VASP's mean charges of an element differed by 0.01 e in the median, and by about 0.3 e at most, in perchlorates, where our DFT code's match a calculation with all the electrons."}, "notes": ["Sites are numbered by element in the order of the structure's list, and are given only where an element's atoms differ by 0.05 e or more.", "A Bader charge is not an oxidation state: in a salt it's usually smaller, and in an alloy it also counts how the atoms share the space.", "Our own script averages the atoms' charges, and gives any maximum of the density on a bond between two like atoms of a non-metal or metalloid to those atoms.", "The remaining notes are on the crystal's structure and ground state.", "The gap of a halide in r²SCAN is typically 25 to 35% too narrow, by our tests."], "values": {"mean_charges_e": {"Na": 0.93, "Nb": 1.66, "F": -0.76}, "charges_of_unlike_sites_e": {"F1": -0.74, "F2": -0.8, "F3": -0.75, "F4": -0.74, "F5": -0.75, "F6": -0.79}, "mean_basin_volumes_Å3": {"Na": 9.7, "Nb": 12.3, "F": 16.3}}, "structure": {"cell": {"a": 8.434, "b": 13.639, "c": 8.345, "beta": 120.1}, "sites": [["Na", "8j", 0.1572, 0.1464, 0.3385], ["Nb", "4i", 0.3152, 0, 0.0777], ["Nb", "8j", 0.1355, 0.3996, 0.1819], ["F", "4g", 0, 0.2828, 0], ["F", "4i", 0.156, 0, 0.2052], ["F", "4i", 0.2127, 0, 0.6004], ["F", "8j", 0.0513, 0.3898, 0.7227], ["F", "8j", 0.1559, 0.1103, 0.8862], ["F", "8j", 0.2129, 0.204, 0.6208]], "relaxed_in": "r²SCAN", "starting_structure": "a calculated one from the Alexandria database"}, "ground_state": {"method": "r²SCAN", "program": "our DFT code", "energy_above_hull_meV_per_atom": 14, "magnetic_order": "none"}, "run_times": {"this_property": ["Our DFT code, r²SCAN single point with Bader charges (28 atoms, 96 k-points): 31 s on 16 vCPUs (Intel Xeon)."]}}